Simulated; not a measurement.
{"formula": "CdZnSe2", "space_group": "P3m1", "property": "point defect", "of": {"defect": "Cr on Zn's site"}, "method": {"name": "HSE06 supercell at one k-point, with the atoms held where r²SCAN+rVV10 left them after a search in PBEsol, and corrected for its size", "program": "VASP 6.6.1, with our DFT code for the band gap and the permittivities, and pydefect 0.10.1 for the correction", "known_error": "Twelve levels of V to Ni in five semiconductors, none an oxide or halide, lay 0.2 eV too near the valence band on average and up to 0.75."}, "notes": ["Charges from +4 to −2 were calculated, in a supercell of 48 atoms whose images lie 10.7 Å apart. There, at one mean-value k-point, away from Γ, VASP relaxed 39 defect structures with PBEsol, and then, with r²SCAN+rVV10, the best at each charge that the defect held. A relaxation stops, often at its first step in the second functional, once it is predicted to gain under 4 meV more in the first or 8 meV in the second, and that gain is counted. One that runs out of steps may have up to 50 meV left. The size correction (after Kumagai and Oba) uses a static permittivity of 9.5 to 9.7 by axis.", "Where Cr has a partly filled d or f shell, its levels are less sure, since its structures and spins come from semilocal functionals, and a hybrid too can misplace such a shell.", "Only the nearest neighbours are listed, so longer bonds may be left out.", "The remaining notes are on the crystal's structure and ground state.", "The gap in r²SCAN+rVV10 is typically 20 to 30% too narrow, by our tests."], "values": {"host_band_gap_eV": 1.76, "stable_charges": [1, 0], "transition_levels": [{"charges": "+1/0", "above_valence_band_eV": 0.21, "below_conduction_band_eV": 1.55}]}, "structure": {"cell": {"a": 4.13, "c": 6.857}, "sites": [["Cd", "1a", 0, 0, 0], ["Zn", "1b", "1/3", "2/3", 0.492], ["Se", "1a", 0, 0, 0.3836], ["Se", "1b", "1/3", "2/3", 0.8476]], "relaxed_in": "r²SCAN+rVV10", "starting_structure": "a calculated one from the Open Quantum Materials Database"}, "ground_state": {"method": "r²SCAN+rVV10", "program": "our DFT code", "energy_above_hull_meV_per_atom": 29, "magnetic_order": "none"}, "notes_on_the_results": {"notes": ["VASP then ran HSE06 on six of the defect's structures and on the perfect cell, with the atoms held. Those are the states that were stable in r²SCAN or might become so, with any other spin that lay lowest in PBEsol but that neither of the two could hold, and the hybrid hasn't tested any other charge. The valence-band top is the perfect cell's highest level, moved by r²SCAN's step from its k-point to the true top, and the gap of 1.8 eV is HSE06's by our DFT code.", "As the Fermi level rises through the gap, the defect's charge goes from +1 to 0. (+1/0) lies 0.21 eV above the valence-band top and 1.55 eV below the conduction-band bottom. No negative state was found to be stable in the gap (though the crossing (0/−1) lies only 0.20 eV inside the conduction band).", "Counting from the valence-band top, the study from r²SCAN+rVV10's energies, in the same gap, has (+1/0) at 0.53 eV.", "At a charge of +1, with three unpaired electrons and 88% of the atoms' spin on one Cr, it has 4 Se at 2.41 to 2.49 Å, where Zn had 4 Se at 2.44 to 2.50 Å. At a charge of 0, with four unpaired electrons and 96% of the atoms' spin on one Cr, it has 4 Se at 2.46 to 2.58 Å, where Zn had 4 Se at 2.44 to 2.50 Å.", "In HSE06 some of the charge is in a band at a charge of +4 and −2, so those are left out.", "The remaining notes are on the crystal's structure and ground state.", "Another structure of this formula, one built by analogy in space group I-42d, lies 25 meV per atom below the crystal."]}, "run_times": {"this_property": ["Our DFT code, r²SCAN single point, 2 runs (4 atoms): 5 s (144 k-points) and 8 s (450 k-points) on 4 vCPUs (AMD EPYC).", "Our DFT code, r²SCAN single point with band energies, 2 runs (4 atoms, 144 k-points): 7 s (bands at 4 k-points) and 10 s (bands at 82 k-points) on 4 vCPUs (AMD EPYC).", "Our DFT code, HSE06 single point (4 atoms, 196 k-points): 22 s on 16 vCPUs (Intel Xeon).", "Our DFT code, r²SCAN single point with band energies (4 atoms, 240 k-points, bands at 4 k-points): 9 s on 4 vCPUs (Intel Xeon).", "Our DFT code, r²SCAN DFPT Γ-point phonons, permittivity and Born charges with their ground state (4 atoms, 288 k-points, 648-point k-mesh for the density and further k-points of its own for the field's response): 41 s on 16 vCPUs (Intel Xeon).", "pydefect, finite-size charge corrections, 44 runs: 2 to 4 s each on 4 vCPUs, summing to 1.7 min.", "Its runs, timed or not, include those on the perfect crystal, and the semilocal search for the defect's structures."]}}